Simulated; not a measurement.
{"formula": "Ce5Si3", "space_group": "I4/mcm", "property": "plasma frequency and Fermi velocity", "method": {"name": "r²SCAN", "program": "The DFT code and BoltzTraP2 26.3.1", "known_error": "In our tests on 28 metals, its plasma frequencies missed the measured ones by 13% in the median and were mostly too high, most of all in the magnets Fe and FeSn, at 1.7 and 2.6 times the measured."}, "notes": ["BoltzTraP2 interpolated the bands from 851 irreducible k-points. The sums over the Fermi surface are at 300 K, without spin–orbit coupling. The plasma frequency is Drude's, unscreened. All electrons are taken to have one mean free path λ, which isn't calculated. Correlations that make electrons heavier are left out.", "These are the figures of the magnetic order that is given, and can change much with that order.", "Where Ce's 4f states lie at the Fermi level, their correlation can make the real velocity and plasma frequency far lower.", "The remaining notes are on the crystal's structure and ground state.", "r²SCAN leaves the 4f electron of trivalent Ce at the Fermi level, which can make an insulator a metal. A partly filled 4f shell has several states in r²SCAN, and a calculation can end in one that is up to 0.1 eV per atom above the lowest.", "r²SCAN can give a metal moments that are too large, or that the real one lacks, and can choose the wrong order."], "caution": "The crystal's structure or ground state is in some doubt; see the notes after the results.", "values": {"plasma_frequency_eV": 1.39, "rms_fermi_velocity_1e5_m_per_s": 1.36, "resistivity_times_mean_free_path_1e-16_ohm_m2": 39.1, "lowest_plasma_frequency_eV": 1.35, "highest_plasma_frequency_eV": 1.47, "resistivity_times_mean_free_path_along_best_axis_1e-16_ohm_m2": 37.4, "resistivity_times_mean_free_path_along_worst_axis_1e-16_ohm_m2": 40.1, "spin_polarisation_of_current_percent": -41}, "structure": {"cell": {"a": 7.852, "c": 12.971}, "sites": [["Ce", "4c", 0, 0, 0], ["Ce", "16l", 0.1822, 0.6822, 0.1528], ["Si", "4a", 0, 0, 0.25], ["Si", "8h", 0.3882, 0.8882, 0]], "relaxed_in": "r²SCAN", "starting_structure": "a calculated one from the Materials Project"}, "ground_state": {"method": "r²SCAN", "program": "dft", "energy_above_hull_meV_per_atom": 0, "magnetic_order": "ferromagnetic"}, "notes_on_the_results": {"notes": ["The plasma frequency is 1.35 eV in the ab plane and 1.47 along c, with a root mean square of 1.39.", "The resistivity times λ is 40.1 × 10⁻¹⁶ Ω m² in the ab plane and 37.4 along c, with a harmonic mean of 39.1.", "The mean plasma frequency is 0.76 eV for the majority spin and 1.17 eV for the minority spin, which add in squares. In these sums the two spins have 0.56 and 0.45 states per eV and atom, with root-mean-square velocities of 0.99 and 1.71 × 10⁵ m/s. With one relaxation time, the current's spin polarisation is 41%, in favour of the minority spin.", "The remaining notes are on the crystal's structure and ground state.", "Learned potentials relaxed some other structures of this formula and put them higher, and DFT didn't calculate them, so one may still be lower."]}, "run_times": {"this_property": ["r²SCAN single point with band energies, 11 runs (16 atoms, 245 k-points, spin-polarised): from 1.7 min (bands at 66 k-points) to 13 min (bands at 320 k-points) on 16 vCPUs, summing to 42 min.", "BoltzTraP2, band interpolation and Boltzmann transport, 5 runs (16 atoms): from 6 s (40 bands, 148 irreducible k-points) to 18 s (40 bands, 851 irreducible k-points) on 4 vCPUs (AMD EPYC), summing to 47 s.", "Together these used 11 vCPU-hours."]}}